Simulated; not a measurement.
{"material": "amorphous Ge₂₆Si₆S₃₇.₄Se₃₀.₆", "family": "chalcogenide glasses", "design": {"Ge": 26, "As": 0, "Sb": 0, "Si": 6, "Ga": 0, "chalcogens": {"S": 55, "Se": 45}}, "nominal_atomic_percent": {"Ge": 26, "Si": 6, "S": 37.4, "Se": 30.6}, "method": "A learned potential (a NEP fitted to r²SCAN-D3) cooled 16 melts of about 400 atoms from 1400 K at 0.5 K/ps in LAMMPS. The melts were cooled under 0.1 GPa, which was then released. The densities and neighbours are the potential's, at 300 K, over the 16 that stayed amorphous. The mean coordination counts an atom's neighbours, which lie within 1.18 times the sum of the covalent radii. The neighbours are counted in the same way. The rest are means over small cells, which the potential quenched faster. r²SCAN-D3 in the DFT code relaxed the atoms without spin, in a cell whose volume the potential had set, and HSE06 was run on the result. A gap lies between a cell's highest filled and lowest empty levels at Γ. The gap without tail states leaves about four orbitals per hundred atoms out of each band. The formation energy is from the elements' crystals, with no correction. The quench is many orders of magnitude faster than any real melt's, and the glass has no hydrogen or pores, so a deposited film may be denser or lighter. This composition may crystallise or unmix when it is really melted. In tests r²SCAN-D3 lowered the potential's resting cells by 20 to 75 meV/atom, so the potential's structures are approximate.", "check_against_measurements": {"summary": "This method's density was compared with 44 bulk chalcogenide glasses. It was 5% low on average and 12% low at worst, and a change between any two was off by 4.4% (root mean square). Between like glasses of one series it did no better than keeping the volume of an atom constant. The error follows the composition, for a reason that is unchecked. Ge–As–Se glasses with at most 25% Ge and at least 60% Se were 6 to 10% too light and GeS₂ 12%, while selenides with 33 to 40% Ge were within 2%, glasses with Ga within about 3%, and tellurides 0 to 5% too light. The number density is the same quantity over the known mean mass, so it has the same errors. No deposited film was compared, and nor was any gap, formation energy or coordination number.", "properties": {"density": {"bar": "met", "least_change_taken_as_resolved": "13%"}, "number density": {"bar": "met", "least_change_taken_as_resolved": "13%"}}}, "density_g_per_cm3": {"mean": 2.957, "standard_error": 0.019}, "atoms_per_nm3": {"mean": 31.394, "standard_error": 0.2}, "mean_coordination": {"mean": 2.649, "standard_error": 0.003}, "formation_energy_ev_per_atom": {"mean": -0.281, "standard_error": 0.009}, "r2scan_gap_ev": {"mean": 1.293, "standard_error": 0.255}, "r2scan_gap_without_tail_states_ev": {"mean": 2.082, "standard_error": 0.154}, "hse06_gap_ev": {"mean": 1.818, "standard_error": 0.3}, "hse06_gap_without_tail_states_ev": {"mean": 2.721, "standard_error": 0.178}, "each_glass_density_g_per_cm3": [2.873, 2.823, 2.935, 3.012, 2.942, 3.026, 2.895, 3.105, 2.996, 2.901, 2.921, 2.936, 2.918, 3.013, 3.073, 2.945], "neighbours": {"Ge": {"Ge": {"number": 0.024, "distance_angstrom": 2.716}, "Si": {"number": 0.008, "distance_angstrom": 2.7}, "S": {"number": 2.044, "distance_angstrom": 2.246}, "Se": {"number": 1.919, "distance_angstrom": 2.383}}, "Si": {"Ge": {"number": 0.034, "distance_angstrom": 2.7}, "Si": {"number": 0.021, "distance_angstrom": 2.582}, "S": {"number": 3.125, "distance_angstrom": 2.139}, "Se": {"number": 0.875, "distance_angstrom": 2.292}}, "S": {"Ge": {"number": 1.422, "distance_angstrom": 2.246}, "Si": {"number": 0.501, "distance_angstrom": 2.139}, "S": {"number": 0.03, "distance_angstrom": 2.066}, "Se": {"number": 0.05, "distance_angstrom": 2.21}}, "Se": {"Ge": {"number": 1.631, "distance_angstrom": 2.383}, "Si": {"number": 0.172, "distance_angstrom": 2.292}, "S": {"number": 0.061, "distance_angstrom": 2.21}, "Se": {"number": 0.154, "distance_angstrom": 2.368}}}, "small_cells": {"asked": 6, "relaxed": 6, "with_hse06": 6, "whose_relaxation_ended_early": 0, "with_crystalline_order": 0}, "run_times": ["a learned potential's quench at 0.5 K/ps in LAMMPS, 4 melts to a run, 4 runs (399 to 401 atoms): 4,476 to 5,043 s each on 4 vCPUs (Intel Xeon).", "a learned potential's quench of 6 small cells in LAMMPS (81 atoms): 229 s on 4 vCPUs (AMD EPYC).", "r²SCAN-D3 relaxation, 6 runs (79 to 82 atoms): 95 to 270 s each on 16 vCPUs (AMD EPYC).", "r²SCAN-D3 single point, 6 runs (79 to 82 atoms): 13 to 20 s each on 16 vCPUs (AMD EPYC).", "HSE06 single point, 6 runs (79 to 82 atoms): 21 to 45 s each on 16 vCPUs (AMD EPYC)."]}